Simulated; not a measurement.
{"formula": "CaY2AlO", "space_group": "P4/mmm", "property": "relaxed structure and formation energy", "method": {"name": "r²SCAN", "program": "dft", "known_error": "On compounds other than oxides and halides in our tests, it missed measured formation enthalpies by 0.06 eV per atom and volumes by 1.6% on average. Its competing phases and elements may have used any of our builds. Put on one zero, their energies agreed within 0.13 meV per atom in nine of ten, but about one magnetic run in fifty ended in another state."}, "notes": ["A learned potential took the relaxation's first steps, and DFT finished it. No distortion of lower symmetry was looked for, except any that an order of spins or orbitals brings, so the crystal may be unstable against one.", "The hull is built from a list of measured and predicted phases of these elements, in the same method. Most of those were relaxed by a learned potential and then loosely by DFT, which in a few left the potential's cell as it was.", "In our tests the cohesive energies of 22 transition metals missed by 0.4 eV per atom on average, and a compound carries its elements' errors in proportion.", "The states at the Fermi level are averaged over about 0.1 eV.", "The formation energy is relative to fcc Ca, hcp Y (ferromagnetic in r²SCAN, unlike the real metal; the moments lower that metal by about 40 meV per Y atom), fcc Al and O₂ molecules.", "Our list of phases has no other structure of this formula, so none was compared."], "structure": {"cell": {"a": 4.748, "c": 4.713}, "sites": [["Ca", "1a", 0, 0, 0], ["Y", "2e", 0, 0.5, 0.5], ["Al", "1c", 0.5, 0.5, 0], ["O", "1b", 0, 0, 0.5]], "relaxed_in": "r²SCAN", "before_relaxation": {"source": "a calculated one from the Alexandria database", "space_group": "P4/mmm", "cell": {"a": 4.771, "c": 4.743}, "sites": [["Ca", "1a", 0, 0, 0], ["Y", "2e", 0, 0.5, 0.5], ["Al", "1c", 0.5, 0.5, 0], ["O", "1b", 0, 0, 0.5]]}}, "values": {"formation_energy_eV_per_atom": -1.464, "energy_above_hull_meV_per_atom": 26, "cohesive_energy_eV_per_atom": 4.82, "band_gap_eV": 0.0, "states_at_fermi_level_per_eV_per_atom": 0.39, "unenhanced_sommerfeld_coefficient_mJ_per_K2_per_mol_of_atoms": 0.92, "density_g_per_cm3": 4.08, "volume_Å3_per_atom": 21.25, "magnetic_order": "none", "dimensions_of_bonding": 3, "is_polar": false, "nearest_neighbours_Å": {"Ca–O": 2.36, "Y–O": 2.37, "Y–Al": 3.35}, "neighbours": {"Ca": "2 O at 2.36 Å (180° apart), 8 Y at 3.35 Å and 4 Al at 3.36 Å", "Y": "2 O at 2.37 Å (180° apart), 4 Ca at 3.35 Å, 4 Al at 3.35 Å and 4 Y at 3.36 Å", "Al": "8 Y at 3.35 Å and 4 Ca at 3.36 Å [cuboctahedron]", "O": "2 Ca at 2.36 Å and 4 Y at 2.37 Å [OCa₂Y₄ octahedron]"}, "lowest_mixture_of_other_formulas": [{"formula": "Y3Al2", "space_group": "I4/mcm", "share_of_atoms": 0.5, "formation_energy_eV_per_atom": -0.4, "structure_is_by_analogy": true}, {"formula": "Y2O3", "space_group": "Ia-3", "share_of_atoms": 0.25, "formation_energy_eV_per_atom": -3.871, "structure_is_from": "the Materials Project"}, {"formula": "Ca", "share_of_atoms": 0.15}, {"formula": "CaO", "space_group": "Fm-3m", "share_of_atoms": 0.1, "formation_energy_eV_per_atom": -3.219, "structure_is_from": "the Materials Project"}], "energy_above_that_mixture_meV_per_atom": 26}, "notes_on_the_results": {"notes": ["No lower state came from starting with parallel or opposed spins."]}, "run_times": {"relaxation_and_ground_state": ["The learned potential PET-MAD, first guess at the structure, which DFT may not use (5 atoms): 14 s on 4 vCPUs (AMD EPYC).", "r²SCAN single point, 11 runs: from 9 s (5 atoms, 288 k-points, light settings) to 19 s (10 atoms, 144 k-points, spin-polarised, light settings) on 4 vCPUs (Intel Xeon), summing to 2.8 min.", "r²SCAN relaxation (5 atoms, 360 k-points, 5 steps): 12 s on 4 vCPUs (Intel Xeon).", "r²SCAN single point with band energies (5 atoms, 432 k-points, bands at 207 k-points): 20 s on 4 vCPUs (Intel Xeon).", "Together these used 14 vCPU-minutes."]}}